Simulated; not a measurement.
{"formula": "FrPbI2Br", "space_group": "P4/mmm", "property": "effective masses", "method": {"name": "r²SCAN+rVV10 without spin–orbit coupling or phonons, as the bare bands' conductivity masses, averaged over each edge's carriers at 300 K", "program": "The DFT code and BoltzTraP2 26.3.1"}, "notes": ["A carrier's mass is the harmonic mean over directions.", "The distance to the next band is the least at one k-point, among the states within 0.1 eV of the edge.", "Spin–orbit coupling on its heavy atoms can change the masses markedly.", "The remaining notes are on the crystal's structure and ground state.", "Nearly all the compounds of Fr from which the hull is built are copies of like elements' compounds, so a missing competing phase is likelier than usual.", "Without spin–orbit coupling, the gap in r²SCAN+rVV10 of a compound of Pb, Bi or Po can be far wider than the real one, as it is in PbTe and Bi₂Te₃.", "With spin–orbit coupling a gap in r²SCAN+rVV10 is usually too narrow, so it needn't be nearer the real one than the gap without."], "caution": "Some of these results are doubtful; see the notes after them.", "values": {"electron_mass_mₑ": 0.2, "electron_masses_by_direction_mₑ": {"in the ab plane": 0.14, "along c": 0.94}, "electron_density_of_states_mass_mₑ": 0.59, "effective_density_of_conduction_states_at_300_K_per_cm3": 1.1e+19, "conduction_bottom_at": "A", "distance_to_the_next_conduction_band_eV": 0.0, "hole_mass_mₑ": 0.16, "hole_masses_by_direction_mₑ": {"in the ab plane": 0.15, "along c": 0.2}, "hole_density_of_states_mass_mₑ": 0.15, "effective_density_of_valence_states_at_300_K_per_cm3": 1.5e+18, "valence_top_at": "A", "distance_to_the_next_valence_band_eV": 1.1}, "structure": {"cell": {"a": 6.292, "c": 5.876}, "sites": [["Fr", "1a", 0, 0, 0], ["Pb", "1d", 0.5, 0.5, 0.5], ["I", "2e", 0, 0.5, 0.5], ["Br", "1c", 0.5, 0.5, 0]], "relaxed_in": "r²SCAN+rVV10", "starting_structure": "a guess, made by putting other elements into another crystal's structure, with its cell estimated from like compounds, by learned potentials and a fit to DFT's volumes"}, "ground_state": {"method": "r²SCAN+rVV10", "program": "dft", "energy_above_hull_meV_per_atom": 37, "magnetic_order": "none"}, "notes_on_the_results": {"notes": ["Two bands meet at the conduction bottom, to within 5 meV."], "on_the_method": {"known_error": "Spin–orbit coupling takes much of this crystal's gap, so these masses can be far off, which our tests don't cover."}}, "run_times": {"this_property": ["r²SCAN+rVV10 single point with band energies, 3 runs (5 atoms, 36 k-points): from 7 s (bands at 1 k-point) to 47 s (bands at 118 k-points) on 4 vCPUs, summing to 74 s.", "r²SCAN+rVV10 single point with band energies, 4 runs (5 atoms, 36 k-points): from 16 s (bands at 249 k-points) to 32 s (bands at 320 k-points) on 16 vCPUs (Intel Xeon), summing to 91 s.", "BoltzTraP2, band interpolation and Boltzmann transport (5 atoms, 4 bands, 625 irreducible k-points): 12 s on 4 vCPUs (AMD EPYC).", "Together these used 30 vCPU-minutes."]}}